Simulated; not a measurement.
{"step": "Ni(acac)2* + H* → Ni(acac)* + Hacac*", "abbreviations": {"Hacac": "acetylacetone (enol), C5H8O2", "acac": "acetylacetonate, C5H7O2"}, "face": "Ni₂Al₃(10-11)", "about": "Part of a network of reactions for the thermal atomic layer deposition of Ni2Al3 on itself. The slab was cut from the crystal at rev-vdW-DF2's lattice (a = 4.023, c = 4.895 Å), and is 8.5 Å thick, with its lowest 56% of atoms held and Al outermost. In rev-vdW-DF2 it had the lowest surface energy of 27 endings of 9 low-index faces that aren't polar, each in its smallest cell, at chemical potentials midway between those of the film's equilibria with its two neighbouring solids. In rev-vdW-DF2's tests of this slab with Cl, CO and an adatom, a finer k-mesh than the energies' moved an energy of adsorption by up to 0.01 eV (0.9%), a wider cell (where the site was the same) by 0.01 eV (0.9%), and more held layers by 0.04 eV (2.9%), where the percentages are of those energies' mean size.", "method": "Plane-wave PAW DFT in our DFT code. rev-vdW-DF2 made the structures and vibrations, from starts that learned potentials proposed, and r²SCAN+rVV10, optB88-vdW and RPBE are single points on those structures. optB88-vdW is close kin to rev-vdW-DF2, so their agreement shows little, and RPBE has no dispersion, so it binds large fragments too weakly. A star marks what is adsorbed. Each fragment is alone in its cell on a clean face, where a film that grows is crowded and rough. Energies are electronic, with no zero-point energy unless they say so. The slab is Al96Ni48, with its lowest 80 atoms held, in a cell of 1.93 nm² by 27.5 Å, with a dipole correction. Its k-mesh is 2×2 shifted for structures and 3×3 for energies, which are extrapolated from a Gaussian smearing of 0.2 eV. Each energy had a search for lower electronic states. rev-vdW-DF2's also tested for a magnet, and the other methods have spin only where it found one. Wavenumbers are with the slab held still, so by the reduced mass the stretch of a bond to one of its atoms is too low, by up to about half where that atom is much the lighter. Reactants and products are each at their lowest found, and apart, from runs that aren't among those timed here. For a metal complex that any cycle doses, a whole silane, H2, O2, O3 and N2O, that is only among the forms in which it lands from the gas. Atoms count as bonded within 1.22 times the sum of their covalent radii plus 0.1 Å, and hollows of different stacking aren't told apart.", "search": "The learned potential PET-MAD began 64 scans, and refined the lowest, which it also tried at 24 other places. Another learned potential climbed from 32 copies of the lowest tops. DFT tried 1 of the lowest paths, and a lower one may exist. Moves between sites and conformers are taken to be faster than the step. One calculator jumped between all these structures, which is the likely cause of any warning on its trajectory's energy.", "known_errors": ["Against 15 barriers of small molecules on Ru, Rh, Ir and NiAl, derived from measurements (three are those of functionals that match molecular beams, one of them RPBE), the mean absolute error was 0.41 eV (46% of the mean size) in rev-vdW-DF2, 0.50 (55%) in r²SCAN+rVV10, 0.35 (39%) in optB88-vdW and 0.16 (18%) in RPBE. On average rev-vdW-DF2 put the 7 from the gas 0.56 eV (77%) too low, the 5 splittings on the surface 0.29 eV (31%) too low and the 3 recombinations 0.28 eV (22%) too high. In rev-vdW-DF2, 29 differences between them of over 0.2 eV (0.87 on average) were 58% off, and 86% had the right sign. So rev-vdW-DF2 missed our pass mark (0.2 eV and 25%, with differences under 50% off and 85% right in sign). RPBE met it. Trends between faces are barely tested. No measured case had a halogen, a precursor or a large ligand, or was on Mo or a silicide.", "In all 26 whole reactions that were checked against tabulated enthalpies (of metal halides, carbonyls and RuO₄), all four methods put the way from the gaseous precursor to the film too far uphill, by a mean 1.6 to 1.9 eV a molecule (47% to 57% of the mean size). Their spread doesn't show this error, and how it's shared among the steps is unknown.", "A random 162 steps were searched again on PET-MAD alone, about three times as hard and from another seed. In rev-vdW-DF2 its top was over 0.1 eV lower (about 14% of a typical barrier) in 24, and that much higher in 11. Only 10 of the lower ones were converged saddles that lead to the products, and those were at most 0.5 eV lower.", "As a test of the program alone, VASP made r²SCAN+rVV10 single points on the same structures for 1099 steps of smaller fragments without spin. Its barriers differed from our DFT code's by a mean 0.004 eV (0.6% of their mean size), and by at most 0.03."], "outcome": "On the lowest proposed path DFT couldn't converge this step's saddle, so the barrier is only an estimate, which may be too high or too low. The top is no stationary point: DFT relaxed it with its reacting coordinates held where PET-MAD's path was highest, and with springs on any other bond within the adsorbate that was about to part. Its distances from the slab were held too, as a first relaxation slid away from that point or was otherwise unsound. ", "reaction_energy_eV": {"rev-vdW-DF2": -0.67, "r²SCAN+rVV10": -0.59, "optB88-vdW": -0.54, "RPBE": -0.74, "range": "0.20 eV, 31% of their mean size (0.13 eV without RPBE)", "signs": "agree"}, "in_rev-vdW-DF2": {"apart": {"Ni(acac)2*": "Ni to 4 Al and 1 Ni; O to 1 Al (×3); C to 1 Al (×2); O to 2 Al", "H*": "H to 1 Al", "Ni(acac)*": "Ni to 4 Al; C to 1 Al; O to 2 Al; O to 1 Al", "Hacac*": "O to 1 Al (×2); C to 1 Al"}, "at_the_top": {"bonds_to_the_slab_Å": {"Ni1–Al(s)": [2.34, 2.39, 2.44, 2.45], "Ni1–Ni(s)": [2.45], "O7–Al(s)": [1.89], "O15–Al(s)": [1.92], "C20–Al(s)": [2.07], "O21–Al(s)": [1.85], "C22–Al(s)": [2.11], "O29–Al(s)": [1.94]}, "own_bonds_Å": {"C2–C6": 1.49, "Ni1–O7": 2.09, "C6–O7": 1.31, "C6–C8": 1.4, "C8–C10": 1.4, "C10–C11": 1.49, "Ni1–O15": 2.02, "C10–O15": 1.33, "C16–C20": 1.52, "C20–O21": 1.47, "C20–C22": 1.55, "C22–C24": 1.43, "C24–C25": 1.5, "C24–O29": 1.29, "Ni1–H30": 1.71}, "bader_charge_e": -4.18, "bader_charges_e": {"Ni1": -0.96, "C2": 0.02, "C6": 0.65, "O7": -1.32, "C8": -0.03, "C10": 0.63, "C11": 0.02, "O15": -1.31, "C16": 0.03, "C20": -0.11, "O21": -1.19, "C22": -0.49, "C24": 0.72, "C25": 0.01, "O29": -1.3}, "work_function_eV": {"clean": 3.88, "with_it": 3.3}, "d_band_centre_of_the_bonded_atoms_when_clean_eV": -2.15, "largest_move_of_a_slab_atom_Å": 0.28}}, "notes": ["Whatever has over nine atoms other than H is in a wider cell than the rest. Each energy is taken against its own cell's clean slab."], "run_times": ["a search for a fragment's poses with the learned potential PET-MAD (173 atoms): 3,111 s on 16 vCPUs (AMD EPYC).", "a search for a step's saddles with the learned potential PET-MAD (174 atoms): 9,675 s on 16 vCPUs (AMD EPYC).", "rev-vdW-DF2 search for a saddle and its ends in our DFT code, with the learned potential PET-MAD choosing the steps (174 atoms): 19,184 s on 16 vCPUs (Intel Xeon).", "rev-vdW-DF2 relaxation of a slab in our DFT code (144 atoms): 128 s on 16 vCPUs (Intel Xeon).", "rev-vdW-DF2 single point on a slab in our DFT code, with a search for lower electronic states, 2 runs (144 atoms): 99 to 707 s each on 16 vCPUs (AMD EPYC, Intel Xeon).", "r²SCAN+rVV10 single point on a slab in our DFT code, with a search for lower electronic states, 2 runs (144 to 174 atoms): 327 to 380 s each on 16 vCPUs (AMD EPYC, Intel Xeon).", "optB88-vdW single point on a slab in our DFT code, with a search for lower electronic states, 2 runs (144 to 174 atoms): 102 to 217 s each on 16 vCPUs (AMD EPYC, Intel Xeon).", "RPBE single point on a slab in our DFT code, with a search for lower electronic states, 2 runs (144 to 174 atoms): 76 to 160 s each on 16 vCPUs (AMD EPYC).", "searches for saddles and their ends with a learned potential, and not DFT (174 atoms): 60 s on one shared H100.", "rev-vdW-DF2 relaxation of a held top in our DFT code, with the learned potential PET-MAD choosing the steps (174 atoms): 586 s on 16 vCPUs (Intel Xeon).", "a run of our DFT code that needed more memory (174 atoms): 491 s on 16 vCPUs (Intel Xeon).", "rev-vdW-DF2 single point on a slab in our DFT code, with a search for lower electronic states (174 atoms): 415 s on 32 vCPUs (Intel Xeon).", "rev-vdW-DF2 force constants of an adsorbate by finite differences in our DFT code, 5 runs (174 atoms): 1,813 to 3,925 s each on 16 vCPUs (AMD EPYC, Intel Xeon)."]}